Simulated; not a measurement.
{"formula": "CoN", "space_group": "F-43m", "property": "phonon-limited electrical resistivity", "method": {"name": "An attempt at harmonic phonons and their coupling to the electrons by linear response in r²SCAN, without spin–orbit coupling", "program": "dft", "known_error": "In our tests, several metals that have been made had an imaginary phonon in PBEsol, and of the 48 that didn't, three had one in r²SCAN."}, "notes": ["The run wasn't on the structure given, but on the one to which it relaxes again in r²SCAN without moments.", "The remaining notes are on the crystal's structure and ground state.", "r²SCAN can give a metal moments that are too large, or that the real one lacks, and can choose the wrong order.", "r²SCAN puts the magnetic metals Cr, Fe and Co too low in energy beside many of their compounds, so this crystal's energy above the hull may be too high."], "caution": "The crystal's structure or ground state is in some doubt; see the notes after the results.", "values": {"resistivity_300K_microohm_cm": null}, "structure": {"cell": {"a": 4.252}, "sites": [["Co", "4a", 0, 0, 0], ["N", "4c", 0.25, 0.25, 0.25]], "relaxed_in": "r²SCAN", "starting_structure": "a calculated one from the Materials Project"}, "ground_state": {"method": "r²SCAN", "program": "dft", "energy_above_hull_meV_per_atom": 119, "magnetic_order": "antiferromagnetic"}, "notes_on_the_results": {"notes": ["No value is given. The ground state has moments, which a run in PBEsol didn't keep, and this calculation is of the crystal without them.", "In r²SCAN it has an imaginary harmonic phonon, of 8.3i meV at q = (0.8, 0.4, 0) in the reciprocal axes of the cell that is given. The crystal may distort, or be held by its atoms' own motion, or the functional may be wrong. In that phonon, N has 50% of the atoms' mean square displacement and Co 50%. Of the mean square motion between N and its nearest neighbours (Co), 1% is along the bonds and the rest across them. The run stops at the first phonon past about 2.5i meV, so any that it hadn't reached may be more strongly imaginary.", "The remaining notes are on the crystal's structure and ground state.", "In its magnetic order, a distortion strains the crystal by up to 1.9%, which is averaged out in the structure that is given."]}, "run_times": {"this_property": ["r²SCAN single point (2 atoms, 432 k-points): 5 s on 4 vCPUs (AMD EPYC).", "r²SCAN relaxation, 2 runs (2 atoms): 10 s (17×17×17 k-mesh, 5 steps) and 11 s (22×22×22 k-mesh, 3 steps) on 4 vCPUs (AMD EPYC).", "r²SCAN DFPT electron–phonon coupling with its ground state, Boltzmann resistivity and Eliashberg equations, stopped early after an imaginary phonon (2 atoms, 15×15×15 k-mesh, 5×5×5 q-mesh): 12 min on 16 vCPUs (AMD EPYC).", "Together these used 3.2 vCPU-hours."]}}